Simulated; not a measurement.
{"property": "hyperfine couplings of a paramagnetic defect, as ESR and ENDOR would see them", "host": "α-quartz SiO₂", "formula": "SiO2", "defect": "N on a site of O next to an interstitial H", "symbol": "N_O–H_i", "charge": 1, "spin_S": "1/2", "method": "Every coupling is calculated by DFT, and not measured, in the plane-wave PAW program VASP 6.6.1 (a patched build), with the tensors as in Szász, Hornos, Marsman and Gali (Phys. Rev. B 88, 075202). Each is under its method's name: the screened hybrid HSE06; DD-PBE0, an unscreened hybrid with a share of 1/ε∞ = 0.417 of exact exchange (with ε∞ from r²SCAN in our DFT code); the meta-GGA r²SCAN; or the GGA PBEsol. With less exact exchange a trapped carrier tends to spread further. The cell has 144 sites, on r²SCAN's lattice from our DFT code, with the Γ point alone, a cutoff of 400 eV and the PAW files H, N, O and Si_GW. The starting structure and the spin came from an earlier search over sites, shapes and spins, in r²SCAN and HSE06 in our DFT code. HSE06 relaxed it at that spin, aiming at forces under 0.05 eV/Å. Each method was then made self-consistent at that one structure and spin, from HSE06's orbitals. The contact term includes VASP's perturbative term for the core's polarisation at N and O, which VASP finds with a GGA's potential in every method. It leaves out the frozen core's polarisation at Si. The calculation is scalar-relativistic, with no spin–orbit coupling, and so has no g shift and no orbital term. It has no vibrations either. Nuclear spins, moments and abundances are from EasySpin's table, after Stone (IAEA INDC(NDS)-0658 and 0650).", "lab_check": "For nuclei other than transition-metal guests' own, the method passed its check against 73 measured couplings of 45 centres: HSE06's median error in a coupling's size was 7%, with 65 within 30%. DD-PBE0's was 7%, r²SCAN's 10% and PBEsol's 19%. HSE06's median error in 16 measured quadrupole couplings' sizes was 8%, and 58 of 71 centres had the point group of their source's model. Signs weren't checked, and many of the measured values were read from abstracts or from others' tables. Another 8 measured centres have no finished calculation.", "known_error": "In tests in HSE06 on a few centres, the largest coupling of the atom with the most spin changed by up to 7% in a cell twice as large (5 centres, in SiC, AlN, Si₃N₄ and HfO₂), by up to 3% with a higher cutoff and finer grids (9 centres), and by under 1% when relaxed further (10). In the first two of those tests, weaker couplings changed by up to 11% and 6%. All of those were at the Γ point. For five more centres in smaller cells of InGaZnO₄, In₂O₃ and ZnO, three of them at a mean-value point, the higher cutoff and finer grids changed none by over 4%. In narrower gaps the spin reaches further, and the errors are larger: for Se⁺ in Si, in PBEsol, 512 sites on a mesh changed the nearest Si's coupling by about 20%, and a weaker one by over a factor of two. Each PAW file was tested on a few small radicals or free ions, against all-electron X2C in PySCF in the same functional, with the coupling's operator by our own code. Each isotope below has VASP's error in a for the worst test with s-like spin, and for the worst with pure p or d spin, whose a comes from polarisation alone, where there was such a test. Those errors are percentages of the all-electron HSE06 value, and a positive one lies on the side away from zero. With p or d spin, much of r²SCAN's and PBEsol's difference from HSE06 in a is this error in the core's treatment, so b and the atoms' spins compare the functionals more fairly. The field gradients weren't tested in that way. Quadrupole couplings of B, Zn, Ga, Ge and In may be somewhat off. Searching 61 defects again, with three times the random moves, found a lower state at 7 of their 183 stable charges (4%).", "definitions": "Couplings are for H = S·A·I, with the state's whole spin S, and include the sign of the isotope's magnetic moment. The isotropic part a is the contact term. The axial part b is half of the dipolar principal value of largest size, so an axial tensor has a + 2b along its axis and a − b across it. At g = 2, 28.0 MHz splits a line by 1 mT. Vzz is the electric field gradient's principal value of largest size, and η is |Vxx − Vyy|/|Vzz|. In the methods other than HSE06, b and Vzz are from the principal values whose axes lie nearest to HSE06's. An atom's spin is the net spin, in electrons, of all the space that is nearer to it than to any other atom, so a vacancy's is shared among its neighbours. The parts by angular momentum are those within its PAW sphere, which misses much of a diffuse orbital and can take in some of a neighbour's. Places are in Å from the defect's middle. They and the axes are in the Cartesian frame of the primitive cell below. A small v is a vacancy.", "structure_in_HSE06": {"in_words": "One N lies 0.33 Å from a 2-fold site of O, with 1 H at 1.03 Å and 2 Si at 1.80 to 1.81 Å. One H lies between the sites, with 1 N at 1.03 Å, 1 O at 2.11 Å and 2 Si at 2.39 to 2.41 Å. Those two atoms are 1.03 Å apart.", "atoms_as_element_x_y_z_spin": ["N -0.07 -0.51 0.03 0.82", "H 0.07 0.51 -0.03 0.05", "Si -1.59 -1.02 -0.80 -0.01", "Si 1.09 -1.33 1.15 -0.01", "O -0.04 2.59 0.34 0.00"]}, "spin_on_all_atoms_by_element": {"HSE06": {"H": 0.05, "N": 0.82, "O": 0.14, "Si": -0.01}, "DD-PBE0": {"H": 0.05, "N": 0.86, "O": 0.1, "Si": -0.01}, "r²SCAN": {"H": 0.04, "N": 0.79, "O": 0.19, "Si": -0.02}, "PBEsol": {"H": 0.04, "N": 0.66, "O": 0.31, "Si": -0.01}}, "isotopes": {"¹⁴N": {"I": "1", "γ/2π_MHz/T": 3.078, "Q_barn": 0.02044, "natural_abundance_percent": 99.632, "tests_on_radicals": {"with s-like spin": {"all_electron_a_in_HSE06_MHz": 127, "VASP's_error_percent": {"HSE06": 2, "r²SCAN": 13, "PBEsol": 5}}, "with pure p spin": {"all_electron_a_in_HSE06_MHz": 26.2, "VASP's_error_percent": {"HSE06": 6, "r²SCAN": 67, "PBEsol": 22}}, "VASP's_error_in_b_in_HSE06_percent": 3}}, "¹H": {"I": "1/2", "γ/2π_MHz/T": 42.577, "natural_abundance_percent": 99.9885, "tests_on_radicals": {"with s-like spin": {"all_electron_a_in_HSE06_MHz": 1440, "VASP's_error_percent": {"HSE06": 0, "r²SCAN": 1, "PBEsol": 0}}}}, "²⁹Si": {"I": "1/2", "γ/2π_MHz/T": -8.465, "natural_abundance_percent": 4.6832, "tests_on_radicals": {"with s-like spin": {"all_electron_a_in_HSE06_MHz": -416, "VASP's_error_percent": {"HSE06": 1, "r²SCAN": -5, "PBEsol": 2}}, "with pure p spin": {"all_electron_a_in_HSE06_MHz": -145, "VASP's_error_percent": {"HSE06": 3, "r²SCAN": -15, "PBEsol": 8}}, "VASP's_error_in_b_in_HSE06_percent": -1}}, "¹⁷O": {"I": "5/2", "γ/2π_MHz/T": -5.774, "Q_barn": -0.0256, "natural_abundance_percent": 0.038, "tests_on_radicals": {"with s-like spin": {"all_electron_a_in_HSE06_MHz": -275, "VASP's_error_percent": {"HSE06": 3, "r²SCAN": 15, "PBEsol": 6}}, "with pure p spin": {"all_electron_a_in_HSE06_MHz": -58.8, "VASP's_error_percent": {"HSE06": 5, "r²SCAN": 69, "PBEsol": 19}}, "VASP's_error_in_b_in_HSE06_percent": 2}}}, "about_the_shells": "No symmetry was imposed on the runs. The approximate point group has those of the crystal's operations that keep the nearby atoms within 0.07 Å (0.2 Å in a flexible network, if its bonds match), and the main spins and their couplings within 15%, in HSE06 or on a mesh if one was run. Spins and tensors are averaged over it, since the supercell and its k-point often have less symmetry than the defect. Where they split like nuclei by more than that, the group found is too low. A shell is the nuclei of one element that lie about as far from the defect's middle and whose principal values match within about 5% of the largest, by symmetry or by chance. Its values are their mean, and its place, neighbours and axis are those of one of them. Only the defect's own atoms, those with the most spin and the most strongly coupled are given, and none that lies nearly as close to the defect's image in the next cell. The values are for one frozen structure, whose spin can be gathered on fewer atoms than ESR finds. A real centre that hops or tunnels between like distortions shows their average, and one on another of the host's sites may differ.", "approximate_point_group": "C1", "shells": [{"nucleus": "¹⁴N", "count": 1, "role": "the defect's own and the one with the most spin in HSE06", "place_Å": "-0.07 -0.51 0.03", "neighbours": "1 H at 1.03 Å and 2 Si at 1.80 to 1.81 Å", "spin_on_each_atom": {"HSE06": 0.825, "DD-PBE0": 0.864, "r²SCAN": 0.785, "PBEsol": 0.663}, "spin_in_its_sphere_in_HSE06": {"s": 0.023, "p": 0.571}, "isotropic_a_MHz": {"HSE06": 32.7, "DD-PBE0": 39.0, "r²SCAN": 54.9, "PBEsol": 18.9}, "core's_part_of_a_in_HSE06_MHz": -42.1, "axial_b_MHz": {"HSE06": 42.4, "DD-PBE0": 43.8, "r²SCAN": 41.0, "PBEsol": 34.0}, "principal_values_in_HSE06_MHz": [117, -9.68, -9.62], "axis_of_b_in_HSE06": "-0.57 0.16 0.81", "quadrupole_coupling_eQVzz/h_MHz": {"HSE06": 4.07, "DD-PBE0": 4.32, "r²SCAN": 3.71, "PBEsol": 2.71}, "η_in_HSE06": 0.44}, {"nucleus": "¹H", "count": 1, "role": "the defect's own", "place_Å": "0.07 0.51 -0.03", "from_the_nearest_atom_with_the_most_spin_Å": 1.03, "neighbours": "1 N at 1.03 Å", "spin_on_each_atom": {"HSE06": 0.05, "DD-PBE0": 0.051, "r²SCAN": 0.044, "PBEsol": 0.043}, "spin_in_its_sphere_in_HSE06": {"s": -0.014, "p": 0.007}, "isotropic_a_MHz": {"HSE06": -58.6, "DD-PBE0": -65.7, "r²SCAN": -59.1, "PBEsol": -40.5}, "axial_b_MHz": {"HSE06": 28.2, "DD-PBE0": 29.6, "r²SCAN": 27.3, "PBEsol": 23.0}, "principal_values_in_HSE06_MHz": [-107, -66.8, -2.16], "axis_of_b_in_HSE06": "0.16 0.98 -0.08"}, {"nucleus": "²⁹Si", "count": 2, "place_Å": "-1.59 -1.02 -0.80", "from_the_nearest_atom_with_the_most_spin_Å": 1.8, "neighbours": "3 O at 1.58 to 1.59 Å and 1 N at 1.80 Å", "spin_on_each_atom": {"HSE06": -0.006, "DD-PBE0": -0.005, "r²SCAN": -0.009, "PBEsol": -0.006}, "spin_in_its_sphere_in_HSE06": {"s": -0.004, "p": -0.008}, "isotropic_a_MHz": {"HSE06": 30.2, "DD-PBE0": 32.6, "r²SCAN": 31.5, "PBEsol": 25.9}, "axial_b_MHz": {"HSE06": 0.35, "DD-PBE0": 0.46, "r²SCAN": 0.41, "PBEsol": 0.22}, "principal_values_in_HSE06_MHz": [30.9, 30.0, 29.6], "axis_of_b_in_HSE06": "0.96 -0.26 0.11"}, {"nucleus": "¹⁷O", "count": 1, "place_Å": "-2.48 -1.53 0.41", "from_the_nearest_atom_with_the_most_spin_Å": 2.64, "neighbours": "2 Si at 1.59 to 1.63 Å", "spin_on_each_atom": {"HSE06": 0.034, "DD-PBE0": 0.025, "r²SCAN": 0.043, "PBEsol": 0.058}, "spin_in_its_sphere_in_HSE06": {"s": 0.001, "p": 0.03}, "isotropic_a_MHz": {"HSE06": -9.25, "DD-PBE0": -9.64, "r²SCAN": -11.1, "PBEsol": -7.4}, "core's_part_of_a_in_HSE06_MHz": 5.01, "axial_b_MHz": {"HSE06": -6.39, "DD-PBE0": -4.96, "r²SCAN": -7.97, "PBEsol": -9.72}, "principal_values_in_HSE06_MHz": [-22.0, -2.9, -2.81], "axis_of_b_in_HSE06": "0.73 0.55 0.40", "quadrupole_coupling_eQVzz/h_MHz": {"HSE06": -5.04, "DD-PBE0": -5.22, "r²SCAN": -4.71, "PBEsol": -4.5}, "η_in_HSE06": 0.17}, {"nucleus": "¹⁷O", "count": 1, "place_Å": "1.19 -0.25 2.31", "from_the_nearest_atom_with_the_most_spin_Å": 2.62, "neighbours": "2 Si at 1.59 to 1.63 Å", "spin_on_each_atom": {"HSE06": 0.021, "DD-PBE0": 0.015, "r²SCAN": 0.028, "PBEsol": 0.039}, "spin_in_its_sphere_in_HSE06": {"s": 0.001, "p": 0.019}, "isotropic_a_MHz": {"HSE06": -6.3, "DD-PBE0": -6.45, "r²SCAN": -7.58, "PBEsol": -4.96}, "core's_part_of_a_in_HSE06_MHz": 3.14, "axial_b_MHz": {"HSE06": -4.26, "DD-PBE0": -3.26, "r²SCAN": -5.4, "PBEsol": -6.73}, "principal_values_in_HSE06_MHz": [-14.8, -2.18, -1.91], "axis_of_b_in_HSE06": "0.83 -0.23 0.50", "quadrupole_coupling_eQVzz/h_MHz": {"HSE06": -5.13, "DD-PBE0": -5.28, "r²SCAN": -4.82, "PBEsol": -4.68}, "η_in_HSE06": 0.17}, {"nucleus": "¹⁷O", "count": 1, "place_Å": "2.40 -1.56 0.29", "from_the_nearest_atom_with_the_most_spin_Å": 2.7, "neighbours": "2 Si at 1.58 to 1.63 Å", "spin_on_each_atom": {"HSE06": 0.032, "DD-PBE0": 0.024, "r²SCAN": 0.042, "PBEsol": 0.055}, "spin_in_its_sphere_in_HSE06": {"p": 0.03}, "isotropic_a_MHz": {"HSE06": -1.72, "DD-PBE0": -2.63, "r²SCAN": -3.37, "PBEsol": -0.34}, "core's_part_of_a_in_HSE06_MHz": 5.02, "axial_b_MHz": {"HSE06": -6.27, "DD-PBE0": -4.89, "r²SCAN": -7.78, "PBEsol": -9.41}, "principal_values_in_HSE06_MHz": [-14.3, 4.63, 4.49], "axis_of_b_in_HSE06": "0.77 -0.35 0.54", "quadrupole_coupling_eQVzz/h_MHz": {"HSE06": -5.32, "DD-PBE0": -5.49, "r²SCAN": -5.0, "PBEsol": -4.86}, "η_in_HSE06": 0.25}, {"nucleus": "¹⁷O", "count": 1, "place_Å": "-1.26 -2.14 -1.87", "from_the_nearest_atom_with_the_most_spin_Å": 2.77, "neighbours": "2 Si at 1.58 to 1.62 Å", "spin_on_each_atom": {"HSE06": 0.02, "DD-PBE0": 0.014, "r²SCAN": 0.026, "PBEsol": 0.036}, "spin_in_its_sphere_in_HSE06": {"p": 0.018}, "isotropic_a_MHz": {"HSE06": -0.17, "DD-PBE0": -0.69, "r²SCAN": -1.24, "PBEsol": 0.45}, "core's_part_of_a_in_HSE06_MHz": 3.11, "axial_b_MHz": {"HSE06": -4.01, "DD-PBE0": -3.09, "r²SCAN": -5.14, "PBEsol": -6.32}, "principal_values_in_HSE06_MHz": [-8.2, 3.87, 3.81], "axis_of_b_in_HSE06": "0.83 0.47 0.29", "quadrupole_coupling_eQVzz/h_MHz": {"HSE06": -5.53, "DD-PBE0": -5.68, "r²SCAN": -5.21, "PBEsol": -5.12}, "η_in_HSE06": 0.29}, {"nucleus": "¹⁷O", "count": 1, "place_Å": "-1.99 1.56 1.67", "from_the_nearest_atom_with_the_most_spin_Å": 3.26, "neighbours": "2 Si at 1.61 to 1.62 Å", "spin_on_each_atom": {"HSE06": 0.005, "DD-PBE0": 0.004, "r²SCAN": 0.007, "PBEsol": 0.011}, "spin_in_its_sphere_in_HSE06": {"p": 0.004}, "isotropic_a_MHz": {"HSE06": -2.32, "DD-PBE0": -2.21, "r²SCAN": -3.05, "PBEsol": -2.43}, "core's_part_of_a_in_HSE06_MHz": 0.7, "axial_b_MHz": {"HSE06": -1.14, "DD-PBE0": -0.94, "r²SCAN": -1.51, "PBEsol": -1.91}, "principal_values_in_HSE06_MHz": [-4.61, -1.19, -1.16], "axis_of_b_in_HSE06": "-0.56 0.72 0.41", "quadrupole_coupling_eQVzz/h_MHz": {"HSE06": -5.23, "DD-PBE0": -5.33, "r²SCAN": -4.97, "PBEsol": -4.94}, "η_in_HSE06": 0.32}], "agreement_between_methods": {"about": "Each is against HSE06. The overlap is 1 − Σ|s − s′|/Σ(|s| + |s′|) over all atoms, and is 1 where their spins are the same. The counts and the mean are over the shells above that have a principal value of 5 MHz or more in HSE06, and the mean is of the changes' sizes, in the principal value whose axis lies nearest to that of HSE06's largest.", "DD-PBE0": {"overlap_of_the_atoms'_spins": 0.96, "shells_with_the_same_sign_of_a": "7 of 7", "same_strongest_shell": true, "mean_change_in_the_largest_principal_value_percent": 11}, "r²SCAN": {"overlap_of_the_atoms'_spins": 0.95, "shells_with_the_same_sign_of_a": "7 of 7", "same_strongest_shell": true, "mean_change_in_the_largest_principal_value_percent": 20}, "PBEsol": {"overlap_of_the_atoms'_spins": 0.83, "shells_with_the_same_sign_of_a": "6 of 7", "same_strongest_shell": true, "mean_change_in_the_largest_principal_value_percent": 28}}, "host_crystal": {"space_group": "P3_221", "primitive_cell_Å": ["4.9192 0.0000 0.0000", "-2.4596 4.2602 0.0000", "0.0000 0.0000 5.4160"], "supercell_matrix": [[-2, 1, 0], [-2, -3, 0], [2, 1, 2]], "nearest_image_Å": 13}, "run_times": ["a rough start in PBEsol or PBEsol+U, an HSE06 relaxation, and the couplings in HSE06 and then in the three other methods, in VASP (145 atoms): 4,108 s on 16 vCPUs (AMD EPYC)."]}